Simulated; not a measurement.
{"formula": "C10H10Br2Cl4CuN2", "space_group": "C2/c", "property": "effective masses", "method": {"name": "r²SCAN+rVV10 without spin–orbit coupling or phonons, as the bare bands' conductivity masses, averaged over each edge's carriers at 300 K", "program": "The DFT code and BoltzTraP2 26.3.1"}, "notes": ["A carrier's mass is the harmonic mean over directions.", "The distance to the next band is the least at one k-point, among the states within 0.1 eV of the edge.", "A density-of-states mass is that of one band with both spins which would hold as many carriers.", "The moments are held in their order, which a real crystal may have lost at 300 K. Another order, even of nearly the same energy, can halve or double a heavy mass.", "Values are capped at 50 mₑ. A heavier mass is only rough, and the interpolation's noise can make it far too light.", "Coordinates of k are in the reciprocal axes of the conventional cell.", "The remaining notes are on the crystal's structure and ground state.", "r²SCAN binds monovalent Cu in halides too weakly against divalent Cu and the metal, by 0.3 to 0.5 eV for each Cu atom in our tests against measurement. So it makes the real CuCl, CuBr and CuI unstable, and halides with less Cu too stable.", "Without a U, the gap in r²SCAN+rVV10 of a compound with moments on an open d shell can be several times too narrow.", "r²SCAN+rVV10 can choose the wrong magnetic order, or give one to a crystal that really has none."], "caution": "Some of these results are doubtful; see the notes after them.", "structure": {"cell": {"a": 13.722, "b": 9.601, "c": 12.387, "beta": 93.42}, "sites": [["N", "8f", 0.2187, 0.1137, 0.4175], ["H", "8f", 0.0257, 0.2565, 0.0051], ["H", "8f", 0.0552, 0.3527, 0.3354], ["H", "8f", 0.0559, 0.0679, 0.6041], ["H", "8f", 0.2179, 0.2521, 0.2904], ["H", "8f", 0.2145, 0.4253, 0.6058], ["Cu", "4e", 0, 0.6699, 0.25], ["C", "8f", 0.0437, 0.2152, 0.4722], ["C", "8f", 0.0881, 0.269, 0.383], ["C", "8f", 0.0884, 0.1092, 0.5335], ["C", "8f", 0.1766, 0.2158, 0.3569], ["C", "8f", 0.1773, 0.0594, 0.5035], ["Br", "8f", 0.2467, 0.0811, 0.0788], ["Cl", "8f", 0.0902, 0.4883, 0.6643], ["Cl", "8f", 0.1178, 0.1794, 0.8027]], "relaxed_in": "r²SCAN+rVV10", "starting_structure": "a measured one from the Crystallography Open Database"}, "values": {"electron_mass_mₑ": "over 50", "electron_masses_by_direction_mₑ": {"along a": 29, "along b": "over 50", "normal to the ab plane": "over 50"}, "electron_density_of_states_mass_mₑ": 10, "effective_density_of_conduction_states_at_300_K_per_cm3": 8.2e+20, "conduction_bottom_at": "Γ", "distance_to_the_next_conduction_band_of_its_spin_eV": 0.0, "distance_to_the_conduction_bottom_of_the_other_spin_eV": 1.65, "hole_mass_mₑ": 31, "hole_masses_by_direction_mₑ": {"at 3° from a": 15, "along b": 40, "at 3° from the normal to the ab plane": "over 50"}, "hole_density_of_states_mass_mₑ": 12, "effective_density_of_valence_states_at_300_K_per_cm3": 1.1e+21, "valence_top_at": "Γ", "distance_to_the_next_valence_band_of_its_spin_eV": 0.0, "distance_to_the_valence_top_of_the_other_spin_eV": 0.07}, "ground_state": {"method": "r²SCAN+rVV10", "program": "dft", "energy_above_hull_meV_per_atom": 221, "magnetic_order": "ferromagnetic", "kind_of_order_is_decided_in_this_method": false}, "notes_on_the_results": {"notes": ["Electrons, whose edge lies at Γ: 28.7 mₑ along a, 55 along b and 1500 normal to the ab plane, with a harmonic mean of 56. Their density-of-states mass, that of one band with both spins which would hold as many carriers as all their valleys do, is 10.2 mₑ. At the edge's own wavevector, the next band of its spin lies 0.01 eV higher. Among the states within 0.1 eV of the edge, that vertical distance falls to zero. The other spin's edge lies about 1.65 eV higher.", "Holes, whose edge lies at Γ: 15.3 mₑ at 3° from a, 40.3 along b and 130 at 3° from the normal to the ab plane, with a harmonic mean of 30.6. Their density-of-states mass, that of one band with both spins which would hold as many carriers as all their valleys do, is 12.3 mₑ. At the edge's own wavevector, the next band of its spin lies 0.02 eV lower. Among the states within 0.1 eV of the edge, that vertical distance falls to zero. The other spin's edge lies about 0.07 eV lower.", "HSE06 puts the valence top at zone-boundary point k = (1, 0, 0), so the holes' masses may differ from these.", "The gap of these bands, 1.24 eV, is well under HSE06's, 2.99, but HSE06 can overstate the gaps of such compounds, so either may be the nearer.", "The remaining notes are on the crystal's structure and ground state.", "Its cell's c ends 10% shorter than in the measured structure from which it began. The calculation leaves out thermal and zero-point expansion.", "The magnetic order is undecided, since the lowest states are too close to rank with confidence. The spins lie 7.0 Å or more apart and hardly couple, so they would be paramagnetic at all but the lowest temperatures."], "on_the_method": {"known_error": "We have no test on magnets or on crystals of molecules or on bands as narrow as its electrons' and holes', whose masses depend strongly on the functional, and whose real carriers often hop as small polarons."}}, "run_times": {"this_property": ["r²SCAN+rVV10 single point with band energies, 6 runs (58 atoms, 48 k-points, spin-polarised): from 55 s (bands at 1 k-point) to 6.6 min (bands at 320 k-points) on 16 vCPUs (Intel Xeon), summing to 16 min.", "BoltzTraP2, band interpolation and Boltzmann transport (58 atoms, 14 bands, 91 irreducible k-points): 5 s on 4 vCPUs (AMD EPYC).", "Together these used 4.4 vCPU-hours."]}}